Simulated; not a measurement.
{"formula": "Na3Fe(PO4)2", "space_group": "C2/c", "property": "relaxed structure and formation energy", "method": {"name": "r²SCAN+U (U = 2.5 eV on Fe)", "program": "dft", "known_error": "On oxides and halides with a U in our tests, it missed measured formation enthalpies by 0.03 eV per atom and volumes by 1% on average. Its competing phases and elements may have used any of our builds. Put on one zero, their energies agreed within 0.13 meV per atom in nine of ten, but about one magnetic run in fifty ended in another state."}, "notes": ["A learned potential took the relaxation's first steps, and DFT finished it. No distortion of lower symmetry was looked for, except any that an order of spins or orbitals brings, so the crystal may be unstable against one.", "The hull is built from a list of measured and predicted phases of these elements, in the same method. Most of those were relaxed by a learned potential and then loosely by DFT, which in a few left the potential's cell as it was.", "The energies of the metals with a U, and of O₂, F₂ and Cl₂, each have a shift that is fitted to measured formation enthalpies.", "A label such as Na1 counts that element's sites, in the structure's order.", "The formation energy is relative to bcc Na, Fe's fitted energy, black P (measured enthalpies usually start from red P or else from white P, which lies higher) and O₂'s fitted energy.", "Our list of phases has no other structure of this formula, so none was compared.", "Its gap is called direct or indirect in the zone of the magnetic cell, which is twice as large as the crystal's primitive cell and folds its bands.", "In our tests on oxides, the gap in r²SCAN with a U missed measured ones by 0.5 eV on average, and was about as often too wide as too narrow.", "r²SCAN+U can choose the wrong magnetic order, or give one to a crystal that really has none."], "structure": {"cell": {"a": 9.087, "b": 5.032, "c": 13.806, "beta": 91.54}, "sites": [["Na", "4e", 0, 0.0514, 0.25], ["Na", "8f", 0.1694, 0.4554, 0.633], ["Fe", "4a", 0, 0, 0], ["P", "8f", 0.1692, 0.4782, 0.8865], ["O", "8f", 0.0759, 0.2185, 0.8839], ["O", "8f", 0.1105, 0.3298, 0.4634], ["O", "8f", 0.1669, 0.3851, 0.2888], ["O", "8f", 0.1698, 0.1029, 0.0858]], "relaxed_in": "r²SCAN+U (U = 2.5 eV on Fe)", "before_relaxation": {"source": "a calculated one from the Materials Project", "space_group": "C2/c", "cell": {"a": 9.202, "b": 5.088, "c": 14.074, "beta": 92.02}, "sites": [["Na", "4e", 0, 0.0493, 0.25], ["Na", "8f", 0.1691, 0.4586, 0.6339], ["Fe", "4a", 0, 0, 0], ["P", "8f", 0.168, 0.4802, 0.8873], ["O", "8f", 0.0748, 0.2209, 0.8851], ["O", "8f", 0.1093, 0.3271, 0.4625], ["O", "8f", 0.1653, 0.3865, 0.2901], ["O", "8f", 0.1714, 0.1003, 0.0847]]}}, "values": {"formation_energy_eV_per_atom": -2.396, "energy_above_hull_meV_per_atom": 0, "band_gap_eV": 2.72, "gap_is_direct": true, "least_direct_gap_eV": 2.72, "density_g_per_cm3": 3.31, "volume_Å3_per_atom": 11.27, "magnetic_order": "antiferromagnetic", "kind_of_order_is_decided_in_this_method": true, "net_moment_μB_per_formula_unit": 0.0, "dimensions_of_bonding": 3, "is_polar": false, "nearest_neighbours_Å": {"P–O": 1.51, "Fe–O": 1.99, "Na–O": 2.3}, "neighbours": {"Na1": "6 O (2 at 2.32, 2 at 2.38 and 2 at 2.79 Å) [2 more O at 3.20 Å]", "Na2": "8 O at 2.30 to 2.88 Å and 1 P at 2.83 Å [2 more P at 3.03 to 3.08 Å]", "Fe": "6 O (2 at 1.99, 2 at 2.01 and 2 at 2.08 Å) [FeO₆ octahedron, angles 86 to 94°]", "P": "4 O (1 at 1.51, 1 at 1.54 and 2 at 1.56 Å) and 1 Na at 2.83 Å", "O1": "1 P at 1.56 Å, 1 Fe at 2.08 Å (P–O–Fe 128°) and 3 Na (1 at 2.38, 1 at 2.53 and 1 at 2.68 Å)", "O2 and O4": "1 P at 1.54 to 1.56 Å, 1 Fe at 1.99 to 2.01 Å (P–O–Fe 142 to 151°) and 2 Na (1 at 2.32 to 2.47 and 1 at 2.79 to 2.82 Å)", "O3": "1 P at 1.51 Å and 3 Na (1 at 2.30, 1 at 2.32 and 1 at 2.50 Å)"}, "shortest_distances_of_other_pairs_Å": {"Na–Fe": 3.29, "Na–Na": 3.36}, "lowest_mixture_of_other_formulas": [{"formula": "Na3Fe2(PO4)3", "space_group": "C2/c", "share_of_atoms": 0.476, "formation_energy_eV_per_atom": -2.35, "structure_is_from": "the Materials Project"}, {"formula": "Na4P2O7", "space_group": "P2_12_12_1", "share_of_atoms": 0.464, "formation_energy_eV_per_atom": -2.502, "structure_is_from": "the Materials Project"}, {"formula": "Fe2O3", "space_group": "R-3c", "share_of_atoms": 0.059, "formation_energy_eV_per_atom": -1.703, "structure_is_from": "the Materials Project"}], "energy_above_that_mixture_meV_per_atom": -15}, "measured": ["The measured magnetic order is antiferromagnetic, at 1.6 K, by neutron diffraction, on a powder (Sebastian et al., arXiv:2201.10467, 2022).", "The measured Néel temperature is about 10.4 K, by heat capacity and susceptibility, on a polycrystal (Sebastian et al., arXiv:2201.10467, 2022).", "A real order can be non-collinear, or repeat over a longer distance than any of the few arrangements that are calculated.", "Measured: saturation moment per atom 0.375 μB (powder, in a saturating field, 1.4 K, pulsed-field magnetisation to 50 T)."], "notes_on_the_results": {"notes": ["Through its 6 O, Na1 shares edges with 6 Na and 2 Fe, and corners with 6 P. Through its 8 O, Na2 shares faces with 1 Fe and 1 P, edges with 4 Na, 1 Fe and 1 P, and corners with 6 Na, 1 Fe and 3 P. Through its 6 O, Fe shares faces with 2 Na, edges with 4 Na, and corners with 2 Na and 6 P. Through its 4 O, P shares a face with 1 Na, an edge with 1 Na, and corners with 6 Na and 3 Fe.", "The relaxed crystal is itself among the listed phases, one from the Materials Project, and the Materials Project or the COD lists a sample in its space group.", "Occupations of the d shells' natural orbitals, out of 1 for each spin, with U = 2.5 eV on Fe: Fe, majority 1.00 × 3, 0.99 × 2 and minority 0.23, 0.21, 0.10, 0.09, 0.08."]}, "run_times": {"relaxation_and_ground_state": ["The learned potential PET-OMat, first guess at the structure, which DFT may not use (28 atoms): 8 s on 4 vCPUs (Intel Xeon).", "r²SCAN+U single point, 17 runs (spin-polarised): from 8 s (28 atoms, 30 k-points, light settings) to 58 s (56 atoms, 60 k-points) on 16 vCPUs (AMD EPYC), summing to 5.0 min.", "r²SCAN+U single point (28 atoms, 30 k-points, light settings): 21 s on 4 vCPUs (AMD EPYC).", "r²SCAN+U relaxation (28 atoms, 30 k-points, spin-polarised, 6 steps): 18 s on 16 vCPUs (AMD EPYC).", "r²SCAN+U single point with band energies, 2 runs (56 atoms, 60 k-points, spin-polarised): 43 s (bands at 15 k-points) and 80 s (bands at 56 k-points) on 16 vCPUs (AMD EPYC).", "Together these used 2.0 vCPU-hours."]}}